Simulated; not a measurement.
{"formula": "Ca2AlVO5", "space_group": "Cm", "property": "orbital make-up of the electronic states", "method": {"name": "r²SCAN+U (U = 1 eV on V), with Löwdin's projections of the states", "program": "our DFT code", "known_error": "In our tests on eleven compounds of Cr to Ni, VASP's U, which acts on other orbitals than our DFT code's, gave the d states 1 to 9 points more of the valence edge, in one made the lowest empty state another band's, and moved the d states' centre up by up to 0.4 eV and the anion's p down by up to 0.6 in the five where those were compared, while another choice of orbitals often changes a share by 10 to 60% of itself."}, "notes": ["Our DFT code projects the states on free atoms' orbitals, made orthogonal by Löwdin's method, and our own script averages over energy, so counts and shares are approximate.", "A shell's centre is the mean energy of the middle 80% of its filled states, over all its element's atoms, and its marks are the means around their 10% and 90% points. Its count includes its share of the bonds, so a formally empty shell has one too.", "What a shell has below the lowest energy that is counted, as in the 2s bands of N, O and F, is left out, so its count can be short.", "Energies are from the valence-band top, and states are counted down to −12 eV. A shell may have gaps between its marks, so its centre is a mean and needn't be a level. Weight in a distant band can pull a mark far out, and the centre too.", "The U lowers the filled states of the shell that it acts on and raises the empty ones, so these figures depend on its size.", "The shares of the highest filled and the lowest empty state are means over any states that are degenerate with them. Those within 0.3 eV can differ, since a flatter band nearby can outweigh that state.", "The rest of the states lies in shells that aren't named, such as most elements' outer s, or in no orbital, as between the atoms. Most metals' empty p shells aren't projected on, so their neighbours' counts and shares take in part of that weight.", "The empty d shell of Ca is projected on for the shares, and not for the counts.", "The d shell of Ca is wide enough to take in part of the neighbours' states, so its weight in the filled states can be too high.", "The remaining notes are on the crystal's structure and ground state.", "In our tests on oxides, the gap in r²SCAN with a U missed measured ones by 0.5 eV on average, and was about as often too wide as too narrow.", "r²SCAN+U can choose the wrong magnetic order, or give one to a crystal that really has none.", "With a U, an order of the d orbitals can distort a crystal far more than it really does."], "caution": "The crystal's structure or ground state is in some doubt; see the notes after the results.", "values": {"filled_shells": {"Al 3p": {"electrons_per_atom": 0.7, "centre_eV": -5.59, "lower_mark_eV": -6.9, "upper_mark_eV": -3.8}, "V 3d": {"electrons_per_atom": 3.2, "centre_eV": -2.68, "lower_mark_eV": -5.9, "upper_mark_eV": -0.2}, "O 2p": {"electrons_per_atom": 5.2, "centre_eV": -4.44, "lower_mark_eV": -6.3, "upper_mark_eV": -2.9}}, "shares_within_0.3_eV_of_the_valence_band_top_percent": {"V 3d": 75, "O 2p": 21, "Ca 3d": 2, "the rest": 2}, "shares_within_0.3_eV_of_the_conduction_band_bottom_percent": {"V 3d": 82, "O 2p": 13, "Ca 3d": 3, "the rest": 2}, "shares_of_the_highest_filled_state_percent": {"V 3d": 73, "O 2p": 23, "Ca 3d": 3, "the rest": 1}, "shares_of_the_lowest_empty_state_percent": {"V 3d": 83, "O 2p": 12, "Ca 3d": 3, "the rest": 1}}, "structure": {"cell": {"a": 7.719, "b": 14.328, "c": 5.347, "beta": 133.24}, "sites": [["Ca", "4b", 0, 0.1401, 0], ["Ca", "4b", 0.0642, 0.3597, 0.0596], ["Al", "2a", 0.1082, 0, 0.5714], ["Al", "2a", 0.4564, 0, 0.418], ["V", "4b", 0.0321, 0.25, 0.5405], ["O", "2a", 0.1805, 0, 0.3136], ["O", "2a", 0.3828, 0, 0.0157], ["O", "4b", 0.1033, 0.3961, 0.6323], ["O", "4b", 0.2798, 0.2351, 0.536], ["O", "4b", 0.2844, 0.2343, 0.0403], ["O", "4b", 0.4603, 0.3959, 0.4878]], "relaxed_in": "r²SCAN+U (U = 1 eV on V)", "starting_structure": "a calculated one from the Materials Project"}, "ground_state": {"method": "r²SCAN+U", "program": "our DFT code", "energy_above_hull_meV_per_atom": 0, "magnetic_order": "antiferromagnetic"}, "notes_on_the_results": {"notes": ["The remaining notes are on the crystal's structure and ground state.", "The crystal's relaxation began in space group Ima2 with 18 atoms in the primitive cell, and didn't keep that symmetry.", "The electrons with a U may settle in several states, and this is the lowest that a search found in this cell."]}, "run_times": {"this_property": ["Our DFT code, r²SCAN+U single point with density of states, 2 runs (36 atoms, 4×4×4 k-mesh, 8×8×8 k-mesh for the density of states, spin-polarised): 6.5 min each on 16 vCPUs (AMD EPYC).", "Of these, the runs added for the analysis of the shells (methods run: r²SCAN+U) used 1.7 vCPU-hours.", "Of these, the runs added for the analysis of the band edges (methods run: r²SCAN+U) used 1.7 vCPU-hours.", "A calculation may also rest on runs that weren't added for it."]}}